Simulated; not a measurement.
{"formula": "Ni3PtO", "space_group": "Pm-3m", "property": "orbital make-up of the electronic states", "method": {"name": "r²SCAN, with Löwdin's projections of the states", "program": "our DFT code", "known_error": "In our tests on 61 crystals, our DFT code and VASP agreed within 0.05 eV on a centre and 1 point on a share nine times in ten, but another choice of orbitals often changes a share by 10 to 60% of itself, and typically moves a centre by 0.1 eV, or by 0.3 for an early metal's d and 0.7 for a metal's p."}, "notes": ["Our DFT code projects the states on free atoms' orbitals, made orthogonal by Löwdin's method, and our own script averages over energy, so counts and shares are approximate.", "A shell's centre is the mean energy of the middle 80% of its filled states, over all its element's atoms, and its marks are the means around their 10% and 90% points. Its count includes its share of the bonds, so a formally empty shell has one too.", "What a shell has below the lowest energy that is counted, as in the 2s bands of N, O and F, is left out, so its count can be short.", "Energies are from the Fermi level, and states are counted down to −12 eV. A shell may have gaps between its marks, so its centre is a mean and needn't be a level. Weight in a distant band can pull a mark far out, and the centre too.", "Densities of states are of both spins, and are converged to about 5%, except beside narrow peaks and in dips. Those at the Fermi level are averaged over about 0.1 eV, so beside a steep edge they take in its tail.", "The rest of the states lies in shells that aren't named, such as most elements' outer s, or in no orbital, as between the atoms. Most metals' empty p shells aren't projected on, so their neighbours' counts and shares take in part of that weight.", "These states are calculated without spin–orbit coupling, which would split Pt 5d.", "The remaining notes are on the crystal's structure and ground state.", "r²SCAN can give a metal moments that are too large, or that the real one lacks, and can choose the wrong order."], "caution": "The crystal's structure or ground state is in some doubt; see the notes after the results.", "values": {"filled_shells": {"Ni 3d": {"electrons_per_atom": 8.7, "centre_eV": -1.95, "lower_mark_eV": -4.4, "upper_mark_eV": -0.6}, "Pt 5d": {"electrons_per_atom": 9.2, "centre_eV": -2.86, "lower_mark_eV": -4.4, "upper_mark_eV": -0.9}, "O 2p": {"electrons_per_atom": 5.0, "centre_eV": -7.86, "lower_mark_eV": -9.0, "upper_mark_eV": -3.3}}, "states_at_the_fermi_level_per_eV_per_atom": 0.61, "mean_states_per_eV_per_atom_in_ranges_from_the_fermi_level": {"−1.5 to 0 eV": 1.85, "−0.3 to 0 eV": 0.76, "0 to 0.3 eV": 0.48, "0 to 1.5 eV": 0.45}, "shares_at_the_fermi_level_percent": {"Ni 3d": 69, "Pt 5d": 16, "O 2p": 5, "the rest": 9}, "states_at_the_fermi_level_per_eV_per_atom_of_its_element": {"Ni 3d": 0.7, "Pt 5d": 0.5, "O 2p": 0.16}}, "structure": {"cell": {"a": 3.833}, "sites": [["Ni", "3c", 0, 0.5, 0.5], ["Pt", "1a", 0, 0, 0], ["O", "1b", 0.5, 0.5, 0.5]], "relaxed_in": "r²SCAN", "starting_structure": "a calculated one from the Alexandria database"}, "ground_state": {"method": "r²SCAN", "program": "our DFT code", "energy_above_hull_meV_per_atom": 264, "magnetic_order": "ferrimagnetic"}, "notes_on_the_results": {"notes": ["Within 1.5 eV of the Fermi level the density of states, per eV and atom and averaged over about 0.1 eV, is highest (3.01) at −0.95 eV. It stays above half of that from −1.98 to −0.43 eV, which reaches beyond those 1.5 eV. Within 1.5 eV of the Fermi level it is lowest (0.37) at +0.45 eV.", "The remaining notes are on the crystal's structure and ground state.", "In its magnetic order, a distortion strains the crystal by up to 0.6%, which is averaged out in the structure that is given."]}, "run_times": {"this_property": ["Our DFT code, r²SCAN single point with density of states (5 atoms, 9×9×9 k-mesh, 17×17×17 k-mesh for the density of states, spin-polarised): 57 s on 16 vCPUs (AMD EPYC)."]}}